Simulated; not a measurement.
{"material": "amorphous SiO₂/largely crystalline HfO₂ with an oxide layer of 75% Sn and 25% Na", "family": "dipole layers between amorphous silica and largely crystalline hafnia", "design": {"dopant": "Na", "codopant": "Sn", "share": 75}, "added_cations_1e14_per_cm2": {"Na": 1.81, "Sn": 5.44}, "method": "Learned potentials made this structure. NEP89 quenched the two films, and PET-MAD relaxed them, and then, with every mass set to 25 u, melted the middle of the stack at 5000 K, held it at 3200 K for 4.5 ps, cooled it to 1400 K in 9 ps and then to 100 K, and relaxed it. r²SCAN at 500 eV (PAW, Γ point, dipole correction) then relaxed it for up to 12 steps, towards 0.12 eV/Å. Atoms tagged 0 stayed where the potentials put them, and those tagged 2 moved as one body. The undoped stacks' and crystalline oxides' values were calculated beforehand in the DFT code, with the same PAW files. A threshold shift is the vacuum step of a blank, which is the same stack with a layer of HfO₂, less this stack's.", "check_against_measurements": "This method missed its check: for six elements, differences between mean shifts were 0.32 V off, where 0.25 was allowed and predicting no change gives 0.44. That supports a large change's direction, and not its size. The other quantities are unchecked. No measured shift was compared for Na. No measured shift was compared for Sn.", "limits": "There is no silicon channel, gate metal or fixed charge, and the layer was put at the interface by hand. The potentials have no explicit long-range electrostatics. PET-MAD's energies favour large dipoles more than r²SCAN's do, so it probably exaggerates differences between layers. The slab's free faces can set its gap. The melt's height is fixed by an assumed volume for each oxide, which the added thickness mostly repeats.", "note": "This is one small glass. Its step scatters from glass to glass by 0.6 to 1.2 V, depending on the layer, so only the mean of many is a prediction. A state's shares are as the DFT code divides it among the atoms, and another division would give other shares.", "zero_of_the_shifts": "The blank only adds HfO₂ to HfO₂, which should shift nothing, yet its vacuum step lies 0.26 ± 0.05 V from that of the stack with no layer, for an unknown cause. So the zero of these shifts is unsure by about that much, and those from the blank were mostly more negative than the measured ones.", "threshold_shift_of_all_cells_V": {"mean": -0.454, "standard_error": 0.077, "cells": 123, "mean_from_the_stack_with_no_layer": -0.196}, "r2SCAN": {"vacuum_step_hafnia_less_silica_eV": -1.721, "slab_gap_eV": 3.353, "highest_filled_state_shares": {"O": 0.95, "Si": 0.0, "Hf": 0.02, "Sn": 0.02, "Na": 0.0}, "lowest_empty_state_shares": {"O": 0.6, "Si": 0.02, "Hf": 0.06, "Sn": 0.3, "Na": 0.02}, "threshold_shift_V": 0.491, "largest_force_left_eV_per_angstrom": 0.064, "dopants": {"Na": {"effective_coordination_number": 4.24, "oxygen_bond_angstrom": 2.5, "share_of_its_oxygens_on_Si": 0.44, "share_of_its_oxygens_on_Hf": 0.22}, "Sn": {"effective_coordination_number": 4.61, "oxygen_bond_angstrom": 2.006, "share_of_its_oxygens_on_Si": 0.29, "share_of_its_oxygens_on_Hf": 0.43}}, "Si_O_Si_bridges": 45, "oxygens_on_one_Si": 6, "O_O_bonds": 0}, "structure_from_the_learned_potentials": {"cell_angstrom": [10.5, 10.5, 29.0], "elements": "O Si O O Si Si O O O O O Si O Si O Si O O Si O O O O Si Si O Si O Si O Si O O O Si Si O O Si O O O Si O Si O Si Si Si O O O Si Si O O O Si O O O O O O O Si O O O O O O O O O Hf Hf O O O O O O O O Hf O O O O O O O Hf O O O O O O Hf Hf O O O O Hf O Hf Hf O O O Hf Hf O O O O Hf O O O Hf O Hf O O O Hf Hf Hf O Hf O Hf O Hf Hf Hf Hf O O Hf Sn O O O O O O O O Sn Sn Sn Sn O O Na O O Sn O Na", "tags": "100000110010011000101101101111001010101110010001001100001110001000001010212211122222122112221212211112211111122111121221112122222222221111221111111111111111111111111", "positions_angstrom": [[8.379, 9.416, 9.603], [5.124, 1.172, 6.202], [5.323, 3.706, 8.54], [8.865, 1.651, 5.904], [7.66, 2.62, 6.423], [10.136, 1.412, 6.875], [9.253, 2.502, 13.2], [3.767, 0.473, 10.294], [8.237, 4.099, 6.171], [4.528, 6.225, 8.546], [2.469, 2.928, 18.713], [8.641, 9.618, 8.031], [7.549, 8.554, 5.18], [3.68, 10.441, 13.518], [0.601, 0.841, 12.174], [0.167, 6.698, 8.566], [8.772, 8.165, 7.329], [3.753, 8.69, 9.007], [2.858, 9.994, 9.389], [9.89, 0.076, 7.753], [9.694, 4.338, 10.182], [2.571, 9.685, 12.596], [0.75, 8.021, 7.769], [8.928, 9.011, 12.801], [1.162, 9.85, 11.832], [2.434, 0.303, 8.065], [7.184, 8.77, 10.504], [7.912, 8.167, 11.82], [2.238, 3.758, 10.879], [3.356, 4.348, 9.918], [5.025, 7.752, 8.59], [9.002, 6.321, 5.361], [5.988, 1.852, 10.314], [10.246, 2.674, 7.903], [9.555, 1.372, 12.087], [6.013, 2.256, 8.736], [8.597, 8.568, 14.321], [3.163, 4.462, 7.142], [10.22, 2.894, 9.589], [1.376, 5.011, 11.424], [6.11, 9.862, 10.961], [3.552, 1.296, 5.821], [1.809, 5.321, 6.84], [0.01, 8.83, 12.374], [9.44, 5.14, 6.389], [1.423, 5.681, 8.393], [2.34, 0.419, 6.456], [10.369, 5.528, 11.116], [8.935, 7.883, 5.721], [7.305, 10.165, 7.307], [1.528, 9.627, 10.258], [9.473, 1.363, 18.245], [4.047, 4.688, 8.534], [1.264, 8.144, 6.22], [5.156, 1.198, 7.839], [0.493, 4.634, 6.12], [6.286, 7.748, 9.628], [5.171, 0.642, 11.05], [9.364, 1.824, 10.509], [9.471, 5.82, 7.867], [0.996, 1.225, 6.05], [10.416, 8.448, 5.317], [9.789, 5.908, 12.572], [2.024, 6.709, 5.974], [6.22, 2.295, 5.711], [6.49, 9.203, 6.259], [7.465, 2.416, 8.028], [5.609, 8.139, 7.114], [10.347, 6.858, 10.134], [2.268, 9.375, 5.933], [1.283, 2.765, 10.013], [5.518, 10.246, 5.524], [4.462, 5.059, 23.77], [3.15, 5.333, 19.594], [6.947, 10.308, 22.003], [8.422, 3.309, 23.389], [9.709, 6.85, 19.572], [5.651, 8.646, 20.179], [8.566, 7.352, 17.667], [1.697, 3.305, 22.004], [4.464, 8.557, 23.767], [6.944, 3.31, 22.007], [9.669, 3.317, 21.802], [4.465, 1.558, 23.767], [2.258, 6.492, 13.834], [5.832, 5.059, 22.297], [4.422, 10.31, 21.81], [5.064, 3.785, 17.936], [0.367, 7.535, 15.491], [1.697, 6.805, 22.006], [2.022, 1.553, 23.817], [9.717, 1.56, 23.756], [7.683, 0.122, 19.386], [0.583, 5.056, 22.289], [8.451, 8.404, 19.938], [7.276, 8.56, 23.818], [2.021, 5.053, 23.819], [0.264, 1.558, 20.166], [2.807, 5.126, 16.693], [5.004, 1.607, 20.075], [1.039, 1.59, 17.942], [0.586, 8.554, 22.286], [4.418, 6.811, 21.811], [5.637, 4.988, 20.17], [6.715, 4.897, 16.37], [0.045, 9.652, 17.715], [7.551, 1.222, 17.618], [0.803, 6.781, 18.265], [7.031, 8.695, 18.52], [0.587, 1.555, 22.286], [7.277, 1.558, 23.817], [5.606, 10.254, 18.026], [7.877, 9.763, 16.866], [9.596, 10.235, 19.701], [4.172, 3.414, 19.677], [2.022, 8.556, 23.817], [2.486, 0.156, 18.56], [6.946, 6.808, 22.007], [1.699, 10.306, 22.001], [1.656, 4.917, 18.297], [8.105, 2.084, 15.892], [5.914, 6.866, 18.32], [9.715, 5.061, 23.763], [9.467, 3.35, 19.61], [9.717, 8.557, 23.758], [8.423, 6.807, 23.39], [4.417, 3.314, 21.812], [9.669, 6.809, 21.802], [7.275, 5.058, 23.82], [3.167, 3.304, 23.396], [8.423, 10.307, 23.387], [5.834, 1.558, 22.296], [9.672, 10.309, 21.802], [3.169, 10.304, 23.393], [0.462, 8.618, 20.132], [6.833, 4.907, 18.323], [0.687, 1.802, 16.035], [4.508, 6.834, 19.763], [3.169, 6.804, 23.396], [5.835, 8.559, 22.295], [4.332, 10.271, 19.523], [8.482, 5.226, 19.473], [0.372, 4.99, 20.16], [1.756, 8.64, 18.242], [2.762, 2.922, 14.007], [1.09, 3.873, 14.321], [4.965, 6.516, 15.141], [8.595, 0.097, 12.477], [9.441, 4.912, 15.255], [3.239, 8.372, 19.579], [4.521, 3.42, 14.724], [2.977, 2.986, 12.074], [4.836, 0.793, 12.65], [9.791, 2.948, 15.126], [4.704, 4.806, 16.116], [3.366, 7.631, 14.975], [0.407, 5.902, 14.272], [2.872, 8.297, 16.722], [2.956, 1.031, 14.454], [6.556, 2.121, 14.095], [7.589, 2.997, 18.764], [0.121, 3.596, 17.988], [9.382, 8.566, 16.242], [4.352, 9.233, 14.327], [7.38, 6.322, 14.743]]}, "structure_after_r2SCAN": {"cell_angstrom": [10.5, 10.5, 29.0], "elements": "O Si O O Si Si O O O O O Si O Si O Si O O Si O O O O Si Si O Si O Si O Si O O O Si Si O O Si O O O Si O Si O Si Si Si O O O Si Si O O O Si O O O O O O O Si O O O O O O O O O Hf Hf O O O O O O O O Hf O O O O O O O Hf O O O O O O Hf Hf O O O O Hf O Hf Hf O O O Hf Hf O O O O Hf O O O Hf O Hf O O O Hf Hf Hf O Hf O Hf O Hf Hf Hf Hf O O Hf Sn O O O O O O O O Sn Sn Sn Sn O O Na O O Sn O Na", "tags": "100000110010011000101101101111001010101110010001001100001110001000001010212211122222122112221212211112211111122111121221112122222222221111221111111111111111111111111", "positions_angstrom": [[8.385, 9.424, 9.6], [5.124, 1.172, 6.202], [5.323, 3.706, 8.54], [8.865, 1.651, 5.904], [7.66, 2.62, 6.423], [10.136, 1.412, 6.875], [9.335, 2.575, 13.042], [3.781, 0.491, 10.268], [8.237, 4.099, 6.171], [4.528, 6.225, 8.546], [2.713, 3.055, 18.292], [8.641, 9.618, 8.031], [7.549, 8.554, 5.18], [3.774, 10.372, 13.467], [0.661, 0.826, 12.168], [0.167, 6.698, 8.566], [8.772, 8.165, 7.329], [3.753, 8.69, 9.007], [2.876, 9.999, 9.374], [9.89, 0.076, 7.753], [9.676, 4.308, 10.156], [2.635, 9.651, 12.55], [0.75, 8.021, 7.769], [8.982, 9.012, 12.685], [1.225, 9.841, 11.799], [2.434, 0.303, 8.065], [7.181, 8.768, 10.469], [7.925, 8.159, 11.77], [2.25, 3.735, 10.882], [3.372, 4.34, 9.927], [5.025, 7.752, 8.59], [9.002, 6.321, 5.361], [6.015, 1.854, 10.31], [10.246, 2.674, 7.903], [9.626, 1.37, 12.019], [6.013, 2.256, 8.736], [8.696, 8.514, 14.188], [3.163, 4.462, 7.142], [10.24, 2.88, 9.564], [1.361, 4.998, 11.379], [6.112, 9.858, 10.928], [3.552, 1.296, 5.821], [1.809, 5.321, 6.84], [0.054, 8.816, 12.277], [9.44, 5.14, 6.389], [1.423, 5.681, 8.393], [2.34, 0.419, 6.456], [10.355, 5.503, 11.066], [8.935, 7.883, 5.721], [7.305, 10.165, 7.307], [1.546, 9.63, 10.225], [9.7, 1.5, 17.864], [4.047, 4.688, 8.534], [1.264, 8.144, 6.22], [5.156, 1.198, 7.839], [0.493, 4.634, 6.12], [6.291, 7.735, 9.615], [5.183, 0.645, 11.018], [9.41, 1.765, 10.44], [9.471, 5.82, 7.867], [0.996, 1.225, 6.05], [10.416, 8.448, 5.317], [9.774, 5.92, 12.513], [2.024, 6.709, 5.974], [6.22, 2.295, 5.711], [6.49, 9.203, 6.259], [7.465, 2.416, 8.028], [5.609, 8.139, 7.114], [10.327, 6.852, 10.12], [2.268, 9.375, 5.933], [1.296, 2.764, 9.988], [5.518, 10.246, 5.524], [4.716, 5.205, 23.336], [3.391, 5.481, 19.123], [7.201, 10.453, 21.569], [8.676, 3.454, 22.955], [9.951, 6.957, 19.164], [5.898, 8.788, 19.739], [8.817, 7.433, 17.313], [1.951, 3.45, 21.57], [4.718, 8.702, 23.333], [7.198, 3.455, 21.573], [9.923, 3.462, 21.368], [4.719, 1.704, 23.333], [2.393, 6.584, 13.499], [6.086, 5.205, 21.863], [4.676, 10.456, 21.376], [5.319, 3.892, 17.539], [0.686, 7.722, 15.192], [1.951, 6.95, 21.572], [2.276, 1.698, 23.383], [9.971, 1.706, 23.322], [7.918, 0.283, 19.08], [0.837, 5.201, 21.855], [8.711, 8.548, 19.528], [7.53, 8.705, 23.384], [2.275, 5.198, 23.385], [0.565, 1.684, 19.73], [3.018, 5.17, 16.216], [5.258, 1.758, 19.642], [1.298, 1.677, 17.569], [0.84, 8.7, 21.852], [4.672, 6.956, 21.377], [5.872, 5.147, 19.734], [6.949, 4.945, 15.947], [0.382, 9.83, 17.321], [7.697, 1.343, 17.326], [1.037, 6.903, 17.863], [7.281, 8.81, 18.132], [0.841, 1.7, 21.852], [7.531, 1.703, 23.383], [5.893, 10.433, 17.616], [8.203, 9.906, 16.589], [9.833, 10.377, 19.286], [4.404, 3.562, 19.262], [2.276, 8.702, 23.383], [2.789, 0.271, 18.118], [7.2, 6.953, 21.573], [1.953, 10.451, 21.567], [1.89, 5.04, 17.848], [8.256, 2.212, 15.608], [6.161, 7.004, 17.891], [9.969, 5.206, 23.329], [9.712, 3.472, 19.187], [9.971, 8.702, 23.324], [8.677, 6.952, 22.956], [4.671, 3.459, 21.378], [9.923, 6.955, 21.368], [7.529, 5.203, 23.386], [3.421, 3.45, 22.962], [8.677, 10.452, 22.953], [6.088, 1.703, 21.862], [9.926, 10.454, 21.368], [3.423, 10.45, 22.959], [0.715, 8.75, 19.706], [7.085, 5.057, 17.896], [0.955, 1.965, 15.636], [4.728, 6.986, 19.314], [3.423, 6.95, 22.962], [6.089, 8.704, 21.861], [4.594, 10.425, 19.115], [8.727, 5.347, 19.069], [0.626, 5.114, 19.729], [2.04, 8.743, 17.908], [2.721, 2.767, 14.019], [1.179, 3.985, 14.074], [5.145, 6.394, 14.606], [8.651, 0.109, 12.44], [9.66, 5.1, 15.173], [3.462, 8.552, 19.304], [4.583, 3.22, 14.537], [2.943, 2.922, 12.073], [4.878, 0.79, 12.611], [9.915, 3.131, 14.927], [4.947, 4.76, 15.682], [3.556, 7.518, 14.752], [0.592, 6.006, 14.064], [3.332, 8.072, 16.613], [3.047, 0.89, 14.471], [6.697, 2.052, 13.809], [7.827, 3.144, 18.386], [0.357, 3.71, 17.56], [9.662, 8.671, 15.959], [4.518, 9.158, 14.187], [7.602, 6.326, 14.193]]}, "run_times": ["melt and quench of 2 cells with the learned potential PET-MAD, 64 runs (165 atoms): 2,116 to 9,102 s each on 4 vCPUs (AMD EPYC, Intel Xeon).", "r²SCAN relaxation, 128 runs (165 atoms): 138 to 1,027 s each on 16 vCPUs (AMD EPYC, Intel Xeon).", "HSE06 single point, 4 runs (165 atoms): 750 to 912 s each on 16 vCPUs (Intel Xeon)."]}